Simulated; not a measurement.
{"formula": "Mg3ZnSe4", "space_group": "P-43m", "property": "Bader charges", "method": {"name": "r²SCAN+rVV10, with Bader's analysis of the density", "program": "our DFT code", "known_error": "In our tests on over 100 crystals, our DFT code's and VASP's mean charges of an element differed by 0.01 e in the median, and by about 0.3 e at most, in perchlorates, where our DFT code's match a calculation with all the electrons."}, "notes": ["A Bader charge is not an oxidation state: in a salt it's usually smaller, and in an alloy it also counts how the atoms share the space.", "Our own script averages the atoms' charges, and gives any maximum of the density on a bond between two like atoms of a non-metal or metalloid to those atoms.", "The remaining notes are on the crystal's structure and ground state.", "The gap in r²SCAN+rVV10 is typically 20 to 30% too narrow, by our tests."], "structure": {"cell": {"a": 5.857}, "sites": [["Mg", "3c", 0, 0.5, 0.5], ["Zn", "1a", 0, 0, 0], ["Se", "4e", 0.2434, 0.2434, 0.2434]], "relaxed_in": "r²SCAN+rVV10", "starting_structure": "a calculated one from the Alexandria database"}, "values": {"mean_charges_e": {"Mg": 1.65, "Zn": 0.85, "Se": -1.45}, "mean_basin_volumes_Å3": {"Mg": 6.7, "Zn": 14.9, "Se": 41.5}}, "ground_state": {"method": "r²SCAN+rVV10", "program": "our DFT code", "energy_above_hull_meV_per_atom": 31, "magnetic_order": "none"}, "run_times": {"this_property": ["Our DFT code, r²SCAN+rVV10 single point with Bader charges (8 atoms, 256 k-points): 14 s on 4 vCPUs (AMD EPYC)."]}}